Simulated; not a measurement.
{"formula": "Sr5Al9", "space_group": "R-3m", "property": "surface energy and work function", "of": {"face": "(0 0 0 1)", "termination": "half a plane of Sr, with Al at 1.53 Å beneath it as cut"}, "method": {"name": "r²SCAN on a slab", "program": "dft", "known_error": "In our r²SCAN tests, work functions were 0.2 eV too low on average and up to 0.7 (37 faces of 16 crystals), and five elements' mean surface energies within 21% of measurement; compounds' are untested."}, "notes": ["The surface stress is rough: in our test on one face of a metal, it went from 0.8 to 1.9 N/m with the mesh and the thickness.", "The cut leaves half of one plane on each side, and a face that ends in a whole plane can have very different values.", "The cut breaks 26.9 Sr–Al (3.32 to 3.96 Å) and 10.1 Sr–Sr (3.83 Å) bonds per nm², for the two new faces together.", "The slab is bare and stoichiometric. A learned potential (PET-OMat) chose its cut and starting positions, from which r²SCAN relaxed it. A reconstruction may have been missed, and no other thickness was tried."], "structure": {"cell": {"a": 5.861, "c": 35.612}, "sites": [["Sr", "3a", 0, 0, 0], ["Sr", "6c", 0, 0, 0.1832], ["Sr", "6c", 0, 0, 0.283], ["Al", "3b", 0, 0, 0.5], ["Al", "6c", 0, 0, 0.3764], ["Al", "18h", 0.1632, 0.8368, 0.1011]], "relaxed_in": "r²SCAN", "starting_structure": "a measured one from the Crystallography Open Database", "slab": {"atoms": 28, "thickness_A": 11.9, "surface_cell": {"a": 5.86, "b": 10.15, "gamma": 90.0}}}, "values": {"surface_energy_J_per_m2": 0.62, "work_function_eV": 2.47, "tensile_surface_stress_averaged_over_directions_N_per_m": 0.2, "outer_atoms_move_out_from_slab_middle_A": {"Sr": -0.63}}, "ground_state": {"method": "r²SCAN", "program": "dft", "energy_above_hull_meV_per_atom": 0, "magnetic_order": "none"}, "notes_on_the_results": {"notes": ["Another cut of this face gives 0.66 J/m², as the mean of its two sides."]}, "run_times": {"this_property": ["The learned potential PET-OMat, first guess at the structure, which DFT may not use (14 atoms): 13 s on 4 vCPUs (AMD EPYC).", "The learned potential PET-OMat, screening and relaxations of candidate slabs, 3 runs (at most 112 atoms): from 2.6 min (1 face) to 7.9 min (12 faces) on 16 vCPUs (AMD EPYC), summing to 13 min.", "r²SCAN relaxation in a fixed cell (14 atoms, 49 k-points, cell with vacuum, 4 steps): 38 s on 4 vCPUs (Intel Xeon 6975P-C).", "r²SCAN relaxation in a fixed cell (28 atoms, 28 k-points, cell with vacuum, 5 steps): 3 s on one H100 GPU.", "r²SCAN relaxation in a fixed cell, 4 runs (cell with vacuum): from 40 s (42 atoms, 21 k-points, 5 steps) to 91 s (42 atoms, 21 k-points, 6 steps) on 16 vCPUs, summing to 4.9 min.", "r²SCAN single point, 3 runs: from 16 s (14 atoms, 100 k-points, cell with vacuum) to 2.7 min (28 atoms, 60 k-points, cell with vacuum) on 4 vCPUs (Intel Xeon 6975P-C), summing to 3.9 min.", "r²SCAN single point, 8 runs: from 24 s (14 atoms, 650 k-points) to 3.3 min (84 atoms, 25 k-points, cell with vacuum) on 16 vCPUs, summing to 7.8 min.", "Together these used 7.2 vCPU-hours and 3 s of an H100.", "These runs were for 6 cuts of its faces together."]}}